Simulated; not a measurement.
{"material": "amorphous Dy₀.₆Ga₀.₄O₁.₅ on 4H-SiC", "family": "amorphous insulators on GaN and silicon carbide", "design": {"channel": "4H-SiC", "host": "Dy", "guest": "Ga", "share": 0.4, "nitrogen": 0}, "what": "one cell of amorphous Dy₀.₆Ga₀.₄O₁.₅", "formula": "Dy25Ga17O63", "method": "Quenched from the melt with the learned potential PET-MAD, which also gave the vibrations, and relaxed with its cell in r²SCAN (our DFT code). The gap with vibrations is from one snapshot, so its difference from the gap at rest is noisy. A gap is at Γ. It passes over one filled level for every 20 anions, and up to as many empty ones that are spread over fewer than ten atoms. The optical permittivity is from r²SCAN in VASP.", "check_against_measurements": {"summary": "Barriers for holes were compared with 18 photoemission values from three groups, mostly of simple oxides on GaN. A change of insulator within one group's values was 0.63 eV off, against 1.03 eV for predicting no change, but among the metal oxides alone it was hardly better than predicting no change. Barriers for electrons failed the same check (1.6 eV off, no better than no change), and oxynitrides, the interface's own dipole and the other properties are unchecked.", "properties": {"barrier for holes": {"bar": "missed, with an error in a change of 0.63 eV, where 0.5 was allowed and predicting no change gives 1.03", "least_change_taken_as_resolved": "0.65 eV"}}, "failed": {"barrier for electrons": "an error in a change of 1.63 eV, against a bar of 0.50 and 1.60 for predicting no change"}}, "known_limit": "Against 12 measured cases on GaN and SiC, ten of this method's conduction edges were within about 0.8 eV, as often high as low. MgO's was about 3 eV too low, and that of an oxide of Al and Ti 1.5 eV too high. So a change in the barrier for electrons between insulators was no better than predicting none. Where our DFT code holds a lanthanide's 4f shell in the core, it uses pslibrary's PAW files with an added f projector. That projector was set by agreement with VASP, so a repeat in VASP isn't wholly independent.", "caveats": ["The learned potential treated Dy as Y. DFT has Dy with its 4f shell in the core, so the edges leave out any 4f levels.", "By our own rule, a cell is partly crystallised if its cations' strongest Bragg peak is over half a perfect crystal's. Glassy ones have 0.15 to 0.4 of it, and some lie between.", "The hybrid's gaps of these glasses can miss those of real films by about 2 eV either way. Silica's is 9.9 eV against a measured 8.9 (Afanas'ev and Stesmans, 2000), and MgO's barriers on GaN are 2.3 eV for holes and 0.1 for electrons, against a measured 1.2 and 2.8 (Supardan and colleagues, 2019)."], "quench_ps": 14.1, "partly_crystallised": false, "density_g_cm3": 7.004, "optical_permittivity_zz": 3.599, "gap_ev": {"r2scan": 3.568, "hse06": 4.626, "dielectric_dependent_pbe0": 5.62, "dielectric_dependent_pbe0_with_vibrations": 5.42}, "cations": {"Dy": {"anions_around": 6.44, "median_bond_angstrom": 2.282}, "Ga": {"anions_around": 4.059, "median_bond_angstrom": 1.857}}, "largest_force_left_ev_angstrom": 0.022, "structure_from_learned_potential": {"lattice_angstrom": [[11.409, 0.0, 0.0], [0.0, 11.409, 0.0], [0.0, 0.0, 11.409]], "sites_fractional": [["O", 0.5889, 0.1018, 0.9432], ["Ga", 0.2087, 0.6145, 0.2764], ["O", 0.8428, 0.5215, 0.1412], ["O", 0.3106, 0.1017, 0.6786], ["O", 0.9652, 0.4918, 0.8526], ["O", 0.835, 0.5744, 0.6833], ["Dy", 0.3262, 0.2749, 0.7864], ["Dy", 0.8174, 0.9653, 0.2638], ["Dy", 0.3634, 0.8239, 0.464], ["Dy", 0.0197, 0.4266, 0.2178], ["Dy", 0.317, 0.321, 0.3276], ["Dy", 0.9056, 0.1219, 0.7597], ["Dy", 0.9692, 0.7304, 0.3553], ["O", 0.5513, 0.6085, 0.0566], ["O", 0.3053, 0.1205, 0.9343], ["O", 0.7987, 0.8379, 0.624], ["Dy", 0.7298, 0.8014, 0.8031], ["O", 0.7274, 0.1393, 0.2904], ["O", 0.6591, 0.3334, 0.1243], ["Ga", 0.087, 0.2965, 0.5929], ["O", 0.5825, 0.9245, 0.75], ["O", 0.6042, 0.7081, 0.259], ["Ga", 0.5255, 0.6336, 0.624], ["Dy", 0.193, 0.9089, 0.9816], ["O", 0.1697, 0.4582, 0.336], ["O", 0.0351, 0.1883, 0.4836], ["O", 0.725, 0.302, 0.5479], ["O", 0.1295, 0.6152, 0.6808], ["O", 0.5899, 0.4919, 0.5847], ["Ga", 0.3001, 0.1371, 0.0957], ["Ga", 0.9945, 0.534, 0.6929], ["Dy", 0.5286, 0.0475, 0.3111], ["O", 0.8393, 0.9604, 0.8429], ["Ga", 0.0669, 0.1391, 0.1286], ["O", 0.3649, 0.6634, 0.6093], ["O", 0.8078, 0.0142, 0.0728], ["O", 0.3847, 0.887, 0.9904], ["O", 0.4732, 0.2483, 0.457], ["Dy", 0.4352, 0.9951, 0.8443], ["O", 0.8181, 0.0731, 0.586], ["Ga", 0.5006, 0.3012, 0.0966], ["O", 0.1921, 0.6915, 0.9563], ["Ga", 0.3763, 0.1322, 0.5295], ["Dy", 0.4941, 0.5453, 0.267], ["O", 0.0483, 0.2491, 0.7439], ["Ga", 0.926, 0.9606, 0.9745], ["O", 0.4727, 0.0028, 0.5041], ["Dy", 0.8421, 0.2062, 0.4311], ["O", 0.5892, 0.6676, 0.7701], ["O", 0.2177, 0.9351, 0.5156], ["Dy", 0.6482, 0.9586, 0.5799], ["O", 0.5619, 0.7533, 0.5164], ["O", 0.9666, 0.2782, 0.1011], ["Ga", 0.1932, 0.9807, 0.6665], ["O", 0.6699, 0.4636, 0.8741], ["O", 0.0328, 0.9855, 0.6799], ["O", 0.6858, 0.9154, 0.394], ["O", 0.3904, 0.5638, 0.8614], ["O", 0.6501, 0.473, 0.347], ["O", 0.6004, 0.9528, 0.1684], ["Dy", 0.7967, 0.2045, 0.0899], ["O", 0.8161, 0.2345, 0.8936], ["O", 0.2204, 0.3824, 0.8859], ["O", 0.0356, 0.085, 0.9705], ["O", 0.1947, 0.0192, 0.1487], ["O", 0.1929, 0.2468, 0.164], ["Dy", 0.2706, 0.6917, 0.7828], ["Dy", 0.4688, 0.8022, 0.1355], ["Dy", 0.7775, 0.4882, 0.5086], ["Ga", 0.6754, 0.7519, 0.3973], ["O", 0.8081, 0.6622, 0.4272], ["O", 0.1036, 0.4762, 0.0556], ["Dy", 0.0162, 0.6451, 0.0153], ["Ga", 0.9157, 0.9344, 0.5768], ["O", 0.8278, 0.6712, 0.9276], ["Dy", 0.0459, 0.3327, 0.9249], ["O", 0.2565, 0.8904, 0.7858], ["Dy", 0.2361, 0.5318, 0.5246], ["O", 0.8668, 0.3753, 0.337], ["O", 0.8551, 0.7866, 0.2154], ["O", 0.2797, 0.1458, 0.4004], ["Dy", 0.1215, 0.0462, 0.3807], ["Ga", 0.6533, 0.9775, 0.0194], ["O", 0.5105, 0.2633, 0.7014], ["Dy", 0.6269, 0.2755, 0.8519], ["O", 0.0166, 0.84, 0.0153], ["O", 0.4013, 0.4069, 0.1685], ["O", 0.9635, 0.9142, 0.4221], ["O", 0.0576, 0.6347, 0.2155], ["O", 0.465, 0.326, 0.9427], ["O", 0.4379, 0.1713, 0.1768], ["Ga", 0.8061, 0.5366, 0.8392], ["O", 0.4071, 0.8895, 0.2956], ["O", 0.9967, 0.4343, 0.5647], ["O", 0.1928, 0.6993, 0.4126], ["Dy", 0.7333, 0.6852, 0.1041], ["Ga", 0.5643, 0.3317, 0.5615], ["Dy", 0.2938, 0.5027, 0.0172], ["O", 0.6491, 0.8226, 0.9846], ["O", 0.2418, 0.3465, 0.5995], ["O", 0.3339, 0.6446, 0.1826], ["Ga", 0.7481, 0.4284, 0.2333], ["O", 0.9744, 0.0896, 0.253], ["O", 0.3832, 0.4927, 0.4069], ["Ga", 0.5462, 0.5734, 0.8979]]}, "structure_after_r2scan": {"lattice_angstrom": [[11.233, -0.16, -0.251], [-0.16, 11.812, 0.01], [-0.251, 0.01, 11.186]], "sites_fractional": [["O", 0.5879, 0.0905, 0.9343], ["Ga", 0.2074, 0.6143, 0.2753], ["O", 0.8424, 0.5247, 0.1368], ["O", 0.3155, 0.1014, 0.6784], ["O", 0.9602, 0.5005, 0.8491], ["O", 0.8319, 0.5844, 0.6764], ["Dy", 0.3253, 0.2718, 0.7942], ["Dy", 0.8132, 0.9601, 0.2686], ["Dy", 0.3586, 0.8217, 0.4623], ["Dy", 0.013, 0.4321, 0.215], ["Dy", 0.3163, 0.327, 0.3375], ["Dy", 0.9102, 0.1179, 0.7788], ["Dy", 0.9781, 0.7391, 0.3575], ["O", 0.5504, 0.6033, 0.056], ["O", 0.3013, 0.1121, 0.9347], ["O", 0.7951, 0.8429, 0.6223], ["Dy", 0.7248, 0.7996, 0.8021], ["O", 0.7212, 0.1251, 0.3012], ["O", 0.663, 0.3191, 0.1064], ["Ga", 0.0796, 0.3031, 0.5931], ["O", 0.5706, 0.9097, 0.7428], ["O", 0.6108, 0.7092, 0.258], ["Ga", 0.5233, 0.6281, 0.6199], ["Dy", 0.1945, 0.932, 0.9755], ["O", 0.1691, 0.4629, 0.3374], ["O", 0.0306, 0.1971, 0.4778], ["O", 0.7279, 0.3135, 0.549], ["O", 0.1298, 0.6178, 0.6776], ["O", 0.5929, 0.4942, 0.5819], ["Ga", 0.3054, 0.1402, 0.0986], ["Ga", 0.9914, 0.5394, 0.6889], ["Dy", 0.5278, 0.0372, 0.3051], ["O", 0.8351, 0.9547, 0.8465], ["Ga", 0.0741, 0.1454, 0.1228], ["O", 0.3639, 0.6645, 0.6112], ["O", 0.8093, 0.0149, 0.0756], ["O", 0.383, 0.887, 0.986], ["O", 0.4704, 0.2571, 0.4668], ["Dy", 0.4353, 0.9952, 0.8381], ["O", 0.8164, 0.0763, 0.5928], ["Ga", 0.4981, 0.3035, 0.1064], ["O", 0.1975, 0.6716, 0.9543], ["Ga", 0.3817, 0.1339, 0.5289], ["Dy", 0.4946, 0.5524, 0.2803], ["O", 0.0388, 0.2547, 0.7424], ["Ga", 0.9254, 0.9525, 0.9845], ["O", 0.473, 0.0087, 0.4994], ["Dy", 0.8333, 0.2103, 0.4403], ["O", 0.5933, 0.6573, 0.7705], ["O", 0.2148, 0.936, 0.5056], ["Dy", 0.6487, 0.9648, 0.583], ["O", 0.5563, 0.7404, 0.5076], ["O", 0.9826, 0.2791, 0.0973], ["Ga", 0.1955, 0.9811, 0.6588], ["O", 0.6701, 0.4615, 0.8747], ["O", 0.036, 0.9946, 0.6803], ["O", 0.6825, 0.9104, 0.3996], ["O", 0.3858, 0.5555, 0.8537], ["O", 0.6596, 0.472, 0.3334], ["O", 0.6026, 0.9457, 0.1663], ["Dy", 0.8137, 0.1981, 0.1237], ["O", 0.8246, 0.2311, 0.9052], ["O", 0.2178, 0.3718, 0.8946], ["O", 0.0343, 0.078, 0.9658], ["O", 0.1962, 0.0267, 0.1526], ["O", 0.2066, 0.2475, 0.1638], ["Dy", 0.2746, 0.6977, 0.7858], ["Dy", 0.4699, 0.7957, 0.131], ["Dy", 0.7741, 0.495, 0.5067], ["Ga", 0.6808, 0.7534, 0.4043], ["O", 0.8169, 0.6664, 0.4262], ["O", 0.1009, 0.4798, 0.0566], ["Dy", 0.0199, 0.6474, 0.0131], ["Ga", 0.9123, 0.9414, 0.5792], ["O", 0.8264, 0.6739, 0.9255], ["Dy", 0.034, 0.3444, 0.9212], ["O", 0.2548, 0.8905, 0.78], ["Dy", 0.2355, 0.532, 0.5293], ["O", 0.8559, 0.3356, 0.2911], ["O", 0.8629, 0.7929, 0.2118], ["O", 0.2751, 0.1529, 0.4024], ["Dy", 0.1143, 0.0565, 0.3797], ["Ga", 0.6552, 0.9728, 0.0155], ["O", 0.5171, 0.269, 0.7149], ["Dy", 0.6344, 0.2746, 0.8768], ["O", 0.0275, 0.8393, 0.0082], ["O", 0.4101, 0.4079, 0.1807], ["O", 0.9589, 0.921, 0.4225], ["O", 0.0531, 0.6364, 0.2154], ["O", 0.4593, 0.3183, 0.9484], ["O", 0.4484, 0.1701, 0.1809], ["Ga", 0.7985, 0.5457, 0.8325], ["O", 0.4076, 0.8784, 0.2912], ["O", 0.9862, 0.4373, 0.5599], ["O", 0.1961, 0.6992, 0.4124], ["Dy", 0.7349, 0.6844, 0.1047], ["Ga", 0.5668, 0.3367, 0.5754], ["Dy", 0.292, 0.5033, 0.0159], ["O", 0.6498, 0.8203, 0.9853], ["O", 0.237, 0.353, 0.603], ["O", 0.3357, 0.6391, 0.1854], ["Ga", 0.7422, 0.4249, 0.2115], ["O", 0.9691, 0.0937, 0.2399], ["O", 0.3869, 0.4942, 0.4203], ["Ga", 0.5443, 0.5634, 0.8956]]}, "run_times": ["r²SCAN and HSE06 on the channel's crystal in our DFT code (8 atoms): 8 s on 16 vCPUs (Intel Xeon).", "melt, quench and vibrations of the glass with PET-MAD, 6 runs (105 atoms): 1,174 to 2,427 s each on 4 vCPUs (AMD EPYC, Intel Xeon).", "r²SCAN relaxation of the glass in our DFT code, 6 runs (105 atoms): 135 to 325 s each on 16 vCPUs (AMD EPYC, Intel Xeon).", "levels of the glass in our DFT code, once with HSE06 and twice with dielectric-dependent PBE0, 6 runs (105 atoms): 336 to 485 s each on 16 vCPUs (AMD EPYC, Intel Xeon).", "melt and quench of the insulator on the channel with PET-MAD, 10 runs (280 atoms): 1,109 to 2,265 s each on 16 vCPUs (AMD EPYC).", "r²SCAN relaxation of the stack in our DFT code, 10 runs (376 atoms): 251 to 474 s each on 16 vCPUs (AMD EPYC, Intel Xeon)."]}